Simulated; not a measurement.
{"formula": "RbFeIrO6", "space_group": "C2", "property": "effective masses", "method": {"name": "r²SCAN+U without spin–orbit coupling or phonons, as the bare bands' conductivity masses, averaged over each edge's carriers at 300 K", "program": "The DFT code and BoltzTraP2 26.3.1"}, "notes": ["A carrier's mass is the harmonic mean over directions.", "The distance to the next band is the least at one k-point, among the states within 0.1 eV of the edge.", "A density-of-states mass is that of one band with both spins which would hold as many carriers.", "Spin–orbit coupling on its heavy atoms can change the masses markedly.", "The moments are held in their order, which a real crystal may have lost at 300 K. Another order, even of nearly the same energy, can halve or double a heavy mass.", "These masses can depend strongly on the U, and with the same U two codes differed by a quarter in one of our tests. Real carriers in such a crystal may hop as small polarons, which are left out.", "Coordinates of k are in the reciprocal axes of the conventional cell.", "The remaining notes are on the crystal's structure and ground state.", "The magnetic orders were compared without spin–orbit coupling, which is strong on Ir, and can change which is lowest.", "r²SCAN+U can choose the wrong magnetic order, or give one to a crystal that really has none."], "caution": "Some of these results are doubtful; see the notes after them.", "values": {"electron_mass_mₑ": 4.5, "electron_masses_by_direction_mₑ": {"along a": 2.8, "along b": 4.7, "normal to the ab plane": 11}, "electron_density_of_states_mass_mₑ": 4.9, "effective_density_of_conduction_states_at_300_K_per_cm3": 2.7e+20, "conduction_bottom_at": "near k = (0.17, 0, −0.04)", "distance_to_the_next_conduction_band_of_its_spin_eV": 0.04, "distance_to_the_conduction_bottom_of_the_other_spin_eV": 0.06, "hole_mass_mₑ": 4.2, "hole_masses_by_direction_mₑ": {"normal to the bc plane": 1.9, "along b": 7.9, "along c": 14}, "hole_density_of_states_mass_mₑ": 2.9, "effective_density_of_valence_states_at_300_K_per_cm3": 1.2e+20, "valence_top_at": "zone-boundary point k = (0, 1, 0)", "distance_to_the_next_valence_band_of_its_spin_eV": 0.44, "distance_to_the_valence_top_of_the_other_spin_eV": 0.25}, "structure": {"cell": {"a": 5.328, "b": 8.645, "c": 6.219, "beta": 92.78}, "sites": [["Rb", "2a", 0, 0, 0], ["Fe", "2b", 0, 0.6812, 0.5], ["Ir", "2b", 0, 0.3386, 0.5], ["O", "4c", 0.1034, 0.5183, 0.6707], ["O", "4c", 0.1849, 0.2209, 0.687], ["O", "4c", 0.1969, 0.8215, 0.6591]], "relaxed_in": "r²SCAN+U (U = 2.5 eV on Fe)", "starting_structure": "a calculated one from the Alexandria database"}, "ground_state": {"method": "r²SCAN+U", "program": "dft", "energy_above_hull_meV_per_atom": 100, "magnetic_order": "ferrimagnetic", "kind_of_order_is_decided_in_this_method": false}, "notes_on_the_results": {"notes": ["The gap of these bands, 0.60 eV, is well under HSE06's, 1.66, but HSE06 can overstate the gaps of such compounds, so either may be the nearer.", "The remaining notes are on the crystal's structure and ground state.", "The crystal's relaxation began in space group P312 with 9 atoms in the primitive cell, and didn't keep that symmetry.", "The magnetic order is undecided, since the lowest states are too close to rank with confidence.", "The crystal has moments on Ir, which has no U, and in our tests on such compounds the gap in r²SCAN+U was typically a third of HSE06's."], "on_the_method": {"known_error": "We have no test on magnets or on bands as narrow as its electrons' and holes', whose masses depend strongly on the functional and the U, and whose real carriers often hop as small polarons."}}, "run_times": {"this_property": ["r²SCAN+U single point with band energies, 6 runs (9 atoms, 252 k-points, spin-polarised): from 21 s (bands at 1 k-point) to 71 s (bands at 107 k-points) on 16 vCPUs (Intel Xeon), summing to 4.3 min.", "BoltzTraP2, band interpolation and Boltzmann transport (9 atoms, 6 bands, 624 irreducible k-points): 9 s on 4 vCPUs (Intel Xeon).", "Together these used 70 vCPU-minutes."]}}